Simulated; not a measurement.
{"title": "On HfF₄(100), one Hf atom takes 3 OCH₃ in exchange for the surface's halide", "sort": "ligand exchange", "process": "A model of a step in thermal atomic layer etching. Materials and reagents are varied systematically, so this pair needn't be a known or workable etch.", "surface": "HfF₄(100). The reacting atom is one of the top Hf atoms, chosen for its low coordination. It starts with 6 F as neighbours, of which 1 F is terminal.", "notation": "Each energy is that of its equation's right side less the left, so it's negative where energy is released. What isn't in square brackets is a gas.", "series": [{"series": "On fluorides and fluorinated surfaces, a metal atom takes 3 OCH₃ in exchange for the surface's halide", "what_changes": "the surface", "here": "HfF₄(100)"}, {"series": "On surfaces of HfF₄, a metal atom takes 3 OCH₃ in exchange for the surface's halide", "what_changes": "the face or the site", "here": "HfF₄(100)"}, {"series": "On HfF₄(100), one Hf atom takes 3 of an anionic ligand in exchange for the surface's halide", "what_changes": "the ligand", "here": "OCH₃"}, {"series": "On HfF₄(100), one Hf atom takes one OCH₃ after another", "what_changes": "their number", "here": 3}], "method": {"slab": "The slab was cut from the crystal, at r²SCAN+rVV10's lattice, as a stoichiometric and nonpolar one whose ending the learned potential PET-MAD chose. Both its sides were relaxed in r²SCAN+rVV10 before its lowest atoms were held. For this record DFT relaxed all but the 54 held atoms of the slab's 160 (Hf₃₂F₁₂₈), in a periodic cell of 12.51 by 12.51 Å at 104° (1.52 nm²) that is 32.5 Å high.", "dft": "Plane-wave PAW DFT in our DFT code, with a cutoff of 570 eV (around which the plane waves fade out), the Γ point alone, Gaussian smearing of 0.02 eV and a dipole correction. Each gas is one molecule in a box, at the same cutoff. Structures were converged on r²SCAN+rVV10's own forces, to 0.03 eV/Å unless a doubt says otherwise, by our optimiser, in which a learned potential only chooses the next point. Each energy is then a single point with a search for lower electronic states, magnetic ones included. The values in HSE06-D3(BJ), rev-vdW-DF2, RPBE and ωB97M-V are such single points on r²SCAN+rVV10's structures, and not those methods' own minima or saddles. RPBE has no dispersion term, so can put a state that dispersion binds, as it does a large adsorbed molecule, far too high.", "search": "Each changed surface was searched with the potential PET-MAD-S 1.6, learned from r²SCAN without spin, with D3(BJ) added, in 432 to 480 relaxations from random starts, short hot dynamics, ligands placed anew and hops of anions. Only forms in which every ligand is whole and bonded to the reacting atom, and no other metal atom has moved by over 1.6 Å, were counted. Those counts include a deeper search, from new starts and with more moves of anions, for the surface with 2 OCH₃ on its Hf atom and 2 F fewer, the surface with 3 OCH₃ on its Hf atom and 3 F fewer and the surface without its Hf atom and 4 F. The vacancy was also searched without the limit on moves, which gained 0.1 eV at most. Molecules' shapes and spins were searched with the learned potential OrbMol-v2. DFT relaxed the lowest one or few of each, and its own lowest is given. A lower form may exist.", "crystal": "The bulk crystal is HfF₄ in the space group C2/c, relaxed in r²SCAN+rVV10, with a 3×3×4 mesh of k-points."}, "known_errors": ["This sort missed our check against the temperatures at which chlorosilanes and TiCl₄ begin to etch fluoride powders, which tests only an order. Over 17 cases, the energy of an atom's whole removal from one flat face in r²SCAN+rVV10 put 28 of 38 like pairs (74%) in the measured order, where the mark was 75% and chance gives 50%. Those cases rest on seven slabs, and no other ligand or sort of surface was tested.", "A search with twice the effort and another seed led DFT to a form of one of the changed surfaces over 0.1 eV lower in 11 of 46 repeated cases (by up to 1.33 eV). Those repeats were made without any deeper search. On halides, slabs with 1.5 to 2.1 times the atoms changed 12 cases' energies by 0.076 eV on average (2.1% of their mean size), and by at most 0.22. VASP, on the same structures and where it found the same total moments, changed 26 cases' energies by 0.035 eV on average (1.3% of their mean size), and by at most 0.18. A finer k-mesh changed 24 cases' energies by 0.007 eV on average (0.2% of their mean size), and by at most 0.08.", "With two or more ligands on the atom, one search alone can miss a far lower form. ", "Molecules and crystals passed our check of the changes between like cases, against measured or tabulated enthalpies, which include the vibrations that these energies lack. r²SCAN+rVV10's mean errors, with their shares of the enthalpies' mean size, were 0.17 eV (5%) for 19 sublimations of halides, 0.10 eV (9%) for 13 gaseous dimers and adducts, 0.31 eV (33%) for 9 gas reactions that each exchange two to four F for Cl (half of it from InF₃ alone) and 0.33 eV (35%) for 4 reactions that form gaseous acetylacetonates. In the first two groups its values mostly lie above the enthalpies. On r²SCAN+rVV10's structures the four shares were 4, 8, 50 and 52% in HSE06-D3(BJ); 11, 10, 39 and 46% in rev-vdW-DF2; 43, 42, 41 and 53% in RPBE; 4, 5, 35 and 24% in ωB97M-V.", "Energies are electronic ones, extrapolated to no smearing, with no zero-point, thermal or entropy terms and no spin–orbit coupling. They hold for this slab and coverage, and the slab's size wasn't varied for this case.", "These are differences between minima. No barrier was calculated, nor any decomposition of the ligands, and each gas is the one written molecule, though some would condense or form larger ones."], "values": [{"quantity": "energy to take up the last ligand from its acid", "definition": "[the surface with 2 OCH₃ on its Hf atom and 2 F fewer] + CH₃OH → [the surface with 3 OCH₃ on its Hf atom and 3 F fewer] + HF", "eV": {"r²SCAN+rVV10": 0.41, "HSE06-D3(BJ)": 0.43, "rev-vdW-DF2": 0.44, "RPBE": 0.94, "ωB97M-V": 0.37}, "agreement": "The 4 methods with dispersion agree on the sign, and span 0.07 eV, or 17% of r²SCAN+rVV10's value. RPBE, without dispersion, has the same sign as r²SCAN+rVV10."}, {"quantity": "energy for the atom to leave with its ligands", "definition": "[the surface with 3 OCH₃ on its Hf atom and 3 F fewer] → [the surface without its Hf atom and 4 F] + HfF(OCH₃)₃", "eV": {"r²SCAN+rVV10": 4.35, "HSE06-D3(BJ)": 3.83, "rev-vdW-DF2": 3.34, "RPBE": 0.66, "ωB97M-V": 4.4}, "agreement": "The 4 methods with dispersion agree on the sign, and span 1.06 eV, or 24% of r²SCAN+rVV10's value. RPBE, without dispersion, has the same sign as r²SCAN+rVV10."}, {"quantity": "energy for the atom to leave as its plain halide", "definition": "[the starting surface] → [the surface without its Hf atom and 4 F] + HfF₄", "eV": {"r²SCAN+rVV10": 3.65, "HSE06-D3(BJ)": 3.23, "rev-vdW-DF2": 2.69, "RPBE": 0.81, "ωB97M-V": 3.69}, "agreement": "The 4 methods with dispersion agree on the sign, and span 1.00 eV, or 27% of r²SCAN+rVV10's value. RPBE, without dispersion, has the same sign as r²SCAN+rVV10."}, {"quantity": "energy of the whole removal from this site", "definition": "[the starting surface] + 3 CH₃OH → [the surface without its Hf atom and 4 F] + HfF(OCH₃)₃ + 3 HF", "eV": {"r²SCAN+rVV10": 4.96, "HSE06-D3(BJ)": 4.41, "rev-vdW-DF2": 3.93, "RPBE": 2.28, "ωB97M-V": 4.92}, "agreement": "The 4 methods with dispersion agree on the sign, and span 1.03 eV, or 21% of r²SCAN+rVV10's value. RPBE, without dispersion, has the same sign as r²SCAN+rVV10."}, {"quantity": "energy of the whole removal from the bulk crystal", "definition": "[one Hf atom's share of the bulk crystal] + 3 CH₃OH → HfF(OCH₃)₃ + 3 HF", "eV": {"r²SCAN+rVV10": 4.04, "HSE06-D3(BJ)": 3.56, "rev-vdW-DF2": 3.21, "RPBE": 1.96, "ωB97M-V": 4.01}, "agreement": "The 4 methods with dispersion agree on the sign, and span 0.83 eV, or 21% of r²SCAN+rVV10's value. RPBE, without dispersion, has the same sign as r²SCAN+rVV10."}, {"quantity": "energy to take up the last ligand from another reagent", "definition": "[the surface with 2 OCH₃ on its Hf atom and 2 F fewer] + Si(CH₃)₃(OCH₃) → [the surface with 3 OCH₃ on its Hf atom and 3 F fewer] + SiF(CH₃)₃", "eV": {"r²SCAN+rVV10": -0.13, "HSE06-D3(BJ)": -0.07, "rev-vdW-DF2": -0.07, "RPBE": 0.32, "ωB97M-V": -0.14}, "agreement": "The 4 methods with dispersion agree on the sign, and span 0.07 eV, or 54% of r²SCAN+rVV10's value. RPBE, without dispersion, has the opposite sign to r²SCAN+rVV10."}, {"quantity": "energy of the whole removal from this site by that reagent", "definition": "[the starting surface] + 3 Si(CH₃)₃(OCH₃) → [the surface without its Hf atom and 4 F] + HfF(OCH₃)₃ + 3 SiF(CH₃)₃", "eV": {"r²SCAN+rVV10": 3.32, "HSE06-D3(BJ)": 2.88, "rev-vdW-DF2": 2.42, "RPBE": 0.44, "ωB97M-V": 3.37}, "agreement": "The 4 methods with dispersion agree on the sign, and span 0.95 eV, or 29% of r²SCAN+rVV10's value. RPBE, without dispersion, has the same sign as r²SCAN+rVV10."}], "notes": ["In the search for the surface with 2 OCH₃ on its Hf atom and 2 F fewer, the learned potential met a form 0.18 eV below its own lowest, in which a ligand was no longer bonded to the reacting atom, and which DFT didn't calculate. That form was passed over, so the state may be metastable.", "In the search for the surface with 3 OCH₃ on its Hf atom and 3 F fewer, the learned potential met a form 0.34 eV below its own lowest, in which a ligand was no longer bonded to the reacting atom, and which DFT didn't calculate. That form was passed over, so the state may be metastable."], "states": {"about": "All of these are r²SCAN+rVV10's, unless a key names another method. An atom's number is its place in the cell, and a bonded neighbour is any atom within about 1.3 times the sum of the covalent radii. A slab's gap and edges are those of the whole thin slab at its k-points, surface states and underside included, so they aren't the material's own. Where a molecule has no bound empty level, its LUMO is a state of its box. The dipole is the whole cell's, and is positive where its positive end is on top. Numbers differ from state to state. Positions are those of the reacting atom, its ligands and their bonded neighbours, or of the atoms around a vacancy, with the vacuum along +z.", "each": [{"state": "the starting surface", "formula": "Hf₃₂F₁₂₈", "bonded_neighbours_Å": {"Hf30": "F148 1.87, F128 2.01, F134 2.02, F117 2.02, F139 2.04, F109 2.11"}, "bonds_that_tie_it_to_the_surface_Å": {"Hf30": [2.01, 2.02, 2.02, 2.04, 2.11]}, "bader_charges_e": {"Hf30": 2.91}, "gap_eV": {"r²SCAN+rVV10": 6.05, "HSE06-D3(BJ)": 7.61}, "band_edges_from_the_vacuum_eV": {"r²SCAN+rVV10": {"highest_filled": -10.83, "lowest_empty": -4.78}, "HSE06-D3(BJ)": {"highest_filled": -11.99, "lowest_empty": -4.38}}, "dipole_e_Å": 0.0, "positions_Å": "Hf30 4.20 6.51 17.83; F109 5.38 6.00 16.17; F117 4.10 4.52 18.15; F128 5.95 7.34 18.35; F134 3.69 8.34 17.14; F139 2.76 6.08 16.46; F148 3.32 6.80 19.46"}, {"state": "the surface with 2 OCH₃ on its Hf atom and 2 F fewer", "formula": "Hf₃₂C₂H₆O₂F₁₂₆", "other_starts_relaxed_by_dft_lie_higher_by_eV": [0.0, 0.05, 0.32], "bonded_neighbours_Å": {"Hf30": "O159 1.86, O164 2.09, F133 2.05, F117 2.06, F138 2.08, F109 2.13"}, "bonds_that_tie_it_to_the_surface_Å": {"Hf30": [2.05, 2.06, 2.08, 2.13]}, "ligands'_bonds_to_metal_atoms_Å": ["OCH₃: O159–Hf30 1.86", "OCH₃: O164–Hf21 2.25, O164–Hf30 2.09"], "rise_from_its_starting_place_Å": 0.02, "bader_charges_e": {"Hf30": 2.81, "O159": -1.2, "O164": -1.23, "sum over the ligands": -1.17}, "gap_eV": {"r²SCAN+rVV10": 4.3, "HSE06-D3(BJ)": 5.53}, "dipole_e_Å": 0.68}, {"state": "the surface with 3 OCH₃ on its Hf atom and 3 F fewer", "formula": "Hf₃₂C₃H₉O₃F₁₂₅", "other_starts_relaxed_by_dft_lie_higher_by_eV": [0.0, 0.11, 0.24], "bonded_neighbours_Å": {"Hf30": "O168 1.87, O158 2.10, O163 2.12, F133 2.07, F138 2.08, F109 2.13, C159 2.78"}, "bonds_that_tie_it_to_the_surface_Å": {"Hf30": [2.07, 2.08, 2.13]}, "ligands'_bonds_to_metal_atoms_Å": ["OCH₃: O158–Hf24 2.18, O158–Hf30 2.10", "OCH₃: O163–Hf21 2.23, O163–Hf30 2.12", "OCH₃: O168–Hf30 1.87"], "rise_from_its_starting_place_Å": 0.05, "bader_charges_e": {"Hf30": 2.78, "O158": -1.22, "O163": -1.23, "O168": -1.2, "sum over the ligands": -1.83}, "gap_eV": {"r²SCAN+rVV10": 4.09, "HSE06-D3(BJ)": 5.36}, "band_edges_from_the_vacuum_eV": {"r²SCAN+rVV10": {"highest_filled": -7.85, "lowest_empty": -3.76}, "HSE06-D3(BJ)": {"highest_filled": -8.69, "lowest_empty": -3.33}}, "dipole_e_Å": 0.86, "positions_Å": "Hf21 7.58 8.77 17.88; Hf24 2.92 2.72 17.88; Hf30 4.18 6.53 17.88; F109 5.39 6.00 16.21; F133 3.71 8.33 16.98; F138 2.78 6.03 16.43; O158 4.12 4.48 18.33; C159 4.82 4.44 19.60; H160 5.52 5.29 19.67; H161 4.11 4.49 20.42; H162 5.42 3.53 19.67; O163 5.87 7.56 18.64; C164 5.58 8.02 20.01; H165 6.51 8.33 20.48; H166 4.88 8.85 19.97; H167 5.16 7.20 20.58; O168 2.95 6.89 19.24; C169 1.89 7.08 20.15; H170 1.41 8.04 19.95; H171 1.17 6.27 20.04; H172 2.29 7.08 21.17"}, {"state": "CH₃OH", "formula": "CH₄O", "bonded_neighbours_Å": {"H1": "O2 0.96"}, "bader_charges_e": {"H1": 0.56, "O2": -1.11}}, {"state": "HF", "formula": "HF", "bonded_neighbours_Å": {"H1": "F2 0.92"}, "bader_charges_e": {"H1": 0.72, "F2": -0.72}}, {"state": "the surface without its Hf atom and 4 F", "formula": "Hf₃₁F₁₂₄", "other_starts_relaxed_by_dft_lie_higher_by_eV": [0.05, 0.13, 0.31], "bonded_neighbours_Å": {"F136": "Hf30 1.91", "F115": "Hf24 1.88", "Hf21": "F126 1.88, F138 1.89, F108 2.01, F109 2.11, F125 2.13, F112 2.14", "Hf24": "F115 1.88, F140 1.89, F141 2.03, F116 2.07, F121 2.11, F130 2.13", "Hf29": "F143 1.86, F129 2.03, F123 2.05, F128 2.06, F127 2.06, F137 2.08", "Hf22": "F52 2.02, F50 2.03, F112 2.04, F53 2.04, F45 2.08, F118 2.08, F111 2.09", "F126": "Hf21 1.88", "Hf25": "F139 1.88, F131 1.91, F122 2.13, F141 2.14, F117 2.15, F114 2.16, F108 2.20"}, "gap_eV": {"r²SCAN+rVV10": 5.8, "HSE06-D3(BJ)": 7.39}, "dipole_e_Å": -0.1, "positions_Å": "Hf21 -1.84 -3.47 17.81; Hf22 -2.16 -6.42 15.01; Hf24 2.93 2.53 17.92; Hf25 -0.41 0.39 17.89; Hf29 2.57 10.26 16.90; F115 2.97 4.06 19.01; F126 -1.27 -4.56 19.22; F136 2.88 6.15 16.21"}, {"state": "HfF(OCH₃)₃", "formula": "HfC₃H₉O₃F", "bonded_neighbours_Å": {"Hf1": "O3 1.91, O8 1.91, O13 1.91, F2 1.92"}, "bader_charges_e": {"Hf1": 2.68, "F2": -0.73, "O3": -1.27, "O8": -1.27, "O13": -1.27}, "homo_lumo_gap_eV": {"r²SCAN+rVV10": 6.27, "HSE06-D3(BJ)": 6.81}, "positions_Å": "Hf1 8.13 7.56 8.86; F2 7.63 5.99 7.87; O3 7.52 9.10 7.91; C4 7.13 10.29 7.31; H5 6.63 10.09 6.36; H6 6.44 10.84 7.96; H7 8.00 10.93 7.12; O8 7.30 7.48 10.58; C9 6.76 7.52 11.86; H10 7.55 7.56 12.61; H11 6.14 6.64 12.04; H12 6.13 8.41 11.98; O13 10.03 7.59 9.04; C14 11.40 7.72 9.23; H15 11.77 8.64 8.78; H16 11.64 7.73 10.29; H17 11.93 6.88 8.76"}, {"state": "HfF₄", "formula": "HfF₄", "bonded_neighbours_Å": {"Hf1": "F5 1.89, F2 1.89, F4 1.89, F3 1.89"}, "bader_charges_e": {"Hf1": 2.78, "F5": -0.69}}, {"state": "Si(CH₃)₃(OCH₃)", "formula": "SiC₄H₁₂O", "bonded_neighbours_Å": {"Si1": "O14 1.65, C6 1.86, C10 1.87, C2 1.87"}, "bader_charges_e": {"Si1": 3.05, "C10": -0.73, "O14": -1.42}}, {"state": "SiF(CH₃)₃", "formula": "SiC₃H₉F", "bonded_neighbours_Å": {"Si1": "F2 1.61, C11 1.86, C3 1.86, C7 1.86"}, "bader_charges_e": {"Si1": 3.06, "F2": -0.88, "C11": -0.75}}]}, "run_times": ["r²SCAN+rVV10 relaxation in our DFT code, with the learned potential PET-MAD choosing the steps, 17 runs (155 to 172 atoms): 59 to 519 s each on 16 vCPUs (AMD EPYC, Intel Xeon).", "r²SCAN+rVV10 single point in our DFT code, with a search for lower electronic states, 17 runs (155 to 172 atoms): 144 to 649 s each on 16 vCPUs (AMD EPYC, Intel Xeon).", "search for low forms with the learned potential PET-MAD and D3(BJ), 7 runs (155 to 172 atoms): 2,130 to 5,680 s each on 16 vCPUs (AMD EPYC, Intel Xeon).", "search for low forms with the learned potential PET-MAD and D3(BJ), 3 runs (155 to 160 atoms): 2,916 to 3,122 s each on 32 vCPUs (AMD EPYC).", "rev-vdW-DF2 single point in our DFT code, with a search for lower electronic states, 5 runs (155 to 172 atoms): 68 to 165 s each on 16 vCPUs (AMD EPYC, Intel Xeon).", "RPBE single point in our DFT code, with a search for lower electronic states, 5 runs (155 to 172 atoms): 55 to 457 s each on 16 vCPUs (AMD EPYC, Intel Xeon).", "HSE06-D3(BJ) single point in our DFT code, with a search for lower electronic states, 2 runs (155 to 160 atoms): 26 to 29 s each on one H200.", "ωB97M-V single point in our DFT code, with a search for lower electronic states, 2 runs (155 to 160 atoms): 72 to 75 s each on one H200.", "HSE06-D3(BJ) single point in our DFT code, with a search for lower electronic states, 2 runs (168 to 172 atoms): 2,097 to 2,605 s each on 16 vCPUs (AMD EPYC 9755, Intel Xeon).", "a run of our DFT code that needed more memory, 2 runs (168 to 172 atoms): 1,448 to 3,446 s each on 16 vCPUs (AMD EPYC, AMD EPYC 9755).", "ωB97M-V single point in our DFT code, with a search for lower electronic states, 2 runs (168 to 172 atoms): 3,826 to 3,863 s each on 32 vCPUs (AMD EPYC 9755).", "search for a molecule's low forms with the learned potential OrbMol-v2, 6 runs (2 to 18 atoms): 9 to 47 s each on 8 vCPUs (AMD EPYC, Intel Xeon).", "r²SCAN+rVV10 relaxation of a molecule in our DFT code, with the learned potential OrbMol-v2 choosing the steps, 6 runs (2 to 18 atoms): 12 to 36 s each on 16 vCPUs (AMD EPYC).", "r²SCAN+rVV10 single point of a molecule in our DFT code, with a search for lower electronic states, 5 runs (2 to 18 atoms): 32 to 57 s each on 8 vCPUs (AMD EPYC).", "rev-vdW-DF2 single point of a molecule in our DFT code, with a search for lower electronic states, 5 runs (2 to 18 atoms): 18 to 36 s each on 8 vCPUs (AMD EPYC).", "RPBE single point of a molecule in our DFT code, with a search for lower electronic states, 5 runs (2 to 18 atoms): 9 to 18 s each on 8 vCPUs (AMD EPYC).", "HSE06-D3(BJ) single point of a molecule in our DFT code, with a search for lower electronic states, 3 runs (2 to 14 atoms): 19 to 38 s each on 8 vCPUs (AMD EPYC).", "ωB97M-V single point of a molecule in our DFT code, with a search for lower electronic states, 2 runs (2 to 6 atoms): 66 to 80 s each on 8 vCPUs (AMD EPYC).", "HSE06-D3(BJ) single point in our DFT code, with a search for lower electronic states (155 atoms): 26 s on one H100.", "ωB97M-V single point in our DFT code, with a search for lower electronic states (155 atoms): 77 s on one H100.", "r²SCAN+rVV10 single point of a molecule in our DFT code, with a search for lower electronic states (17 atoms): 74 s on 16 vCPUs (AMD EPYC).", "rev-vdW-DF2 single point of a molecule in our DFT code, with a search for lower electronic states (17 atoms): 45 s on 16 vCPUs (AMD EPYC).", "RPBE single point of a molecule in our DFT code, with a search for lower electronic states (17 atoms): 26 s on 16 vCPUs (AMD EPYC).", "HSE06-D3(BJ) single point of a molecule in our DFT code, with a search for lower electronic states, 3 runs (5 to 18 atoms): 10 to 11 s each on one H200.", "ωB97M-V single point of a molecule in our DFT code, with a search for lower electronic states, 3 runs (14 to 18 atoms): 18 to 45 s each on one H200.", "ωB97M-V single point of a molecule in our DFT code, with a search for lower electronic states (5 atoms): 17 s on one H100.", "a run of our DFT code that needed more memory (14 atoms): 55 s on 8 vCPUs (AMD EPYC).", "r²SCAN+rVV10 single point of the bulk crystal in our DFT code, with a search for lower electronic states (30 atoms): 32 s on 16 vCPUs (AMD EPYC).", "rev-vdW-DF2 single point of the bulk crystal in our DFT code, with a search for lower electronic states (30 atoms): 13 s on 16 vCPUs (AMD EPYC).", "RPBE single point of the bulk crystal in our DFT code, with a search for lower electronic states (30 atoms): 12 s on 16 vCPUs (AMD EPYC).", "HSE06-D3(BJ) single point of the bulk crystal in our DFT code, with a search for lower electronic states (30 atoms): 26 s on one H200.", "ωB97M-V single point of the bulk crystal in our DFT code, with a search for lower electronic states (30 atoms): 43 s on one H200."]}